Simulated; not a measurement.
{"fragment": "SiH3SiH", "formula": "Si2H4", "face": "CsCl-type RuSi(110)", "about": "Part of a network of reactions for the thermal atomic layer deposition of RuSi on itself. The slab was cut from the crystal at rev-vdW-DF2's lattice (a = 2.931 Å), and is 6.3 Å thick, with its lowest 50% of atoms held and Ru and Si outermost. In rev-vdW-DF2 it had the lowest surface energy of 8 endings of 5 low-index faces that aren't polar, each in its smallest cell, at chemical potentials midway between those of the film's equilibria with its two neighbouring solids. In rev-vdW-DF2's tests of this slab with Cl, CO and an adatom, a finer k-mesh than the energies' moved an energy of adsorption by up to 0.03 eV (1.5%), a wider cell (where the site was the same) by 0.02 eV (1.1%), and more held layers by 0.04 eV (2.2%), where the percentages are of those energies' mean size. The film is taken to be this form of the crystal, though it may grow in another, or be amorphous.", "method": "Plane-wave PAW DFT. rev-vdW-DF2 made the structures and vibrations, from starts that learned potentials proposed, and r²SCAN+rVV10, optB88-vdW and RPBE are single points on those structures. optB88-vdW is close kin to rev-vdW-DF2, so their agreement shows little, and RPBE has no dispersion, so it binds large fragments too weakly. A star marks what is adsorbed. Each fragment is alone in its cell on a clean face, where a film that grows is crowded and rough. Energies are electronic, with no zero-point energy unless they say so. The slab is Ru32Si32, with its lowest 32 atoms held, in a cell of 0.97 nm² by 22.5 Å, with a dipole correction. Its k-mesh is 2×2 shifted for structures and 3×3 for energies, which are extrapolated from a Gaussian smearing of 0.2 eV. Each energy had a search for lower electronic states. rev-vdW-DF2's also tested for a magnet, and the other methods have spin only where it found one. Free molecules and solids were relaxed in rev-vdW-DF2 too, in cells and meshes of their own, and each method has one cutoff for them and the slab. Atoms count as bonded within 1.22 times the sum of their covalent radii plus 0.1 Å, and hollows of different stacking aren't told apart. Wavenumbers are with the slab held still, so by the reduced mass the stretch of a bond to one of its atoms is too low, by up to about half where that atom is much the lighter.", "search": "The learned potential PET-MAD relaxed 40 starts, which were made by docking it at random sites. It then tried 16 changes to the lowest. Another learned potential relaxed 96 more starts. DFT relaxed 4 of the proposed structures.", "known_errors": ["Against 9 binding energies of H, O and small molecules on Ru, Rh and Ir, derived from measurements, the mean absolute error was 0.33 eV (29% of the mean size) in rev-vdW-DF2, 0.49 (43%) in r²SCAN+rVV10, 0.33 (29%) in optB88-vdW and 0.29 (25%) in RPBE. In rev-vdW-DF2, all of them were too strong. RPBE's error is mostly that of NH₃ and two alkanes, which it binds too weakly or not at all. In rev-vdW-DF2, 7 differences between them of over 0.2 eV (0.61 on average) were 25% off, and 100% had the right sign. So rev-vdW-DF2 missed our pass mark (0.2 eV and 25%, with differences under 50% off and 85% right in sign). Trends between faces are barely tested. No measured case had a halogen, a precursor or a large ligand, or was on Mo or a compound.", "A random 75 early fragments were searched again, about three times as hard and from another seed. In rev-vdW-DF2 that found a state over 0.1 eV lower (3% of a mean formation energy) in 6 of them, by at most 0.8 eV. The larger ones among them had had about 50 to 65 starts on PET-MAD, where later ones have 112."], "first_starts_that_became_something_else_on_PET-MAD": {"SiH2SiH* + H*": 8, "SiH3* + SiH*": 3, "SiHSi* + 3 H*": 2, "SiHSiH* + 2 H*": 1}, "formation_energy_eV": {"reaction": "2 SiH4(g) → SiH3SiH* + 2 H2(g)", "rev-vdW-DF2": -1.94, "r²SCAN+rVV10": -2.11, "optB88-vdW": -1.64, "RPBE": -0.99, "range": "1.12 eV, 67% of their mean size (0.47 eV without RPBE)", "signs": "agree"}, "in_rev-vdW-DF2": {"bonded": "Si to 2 Ru and 1 Si; Si to 2 Ru; H to 1 Ru", "bonds_to_the_slab_Å": {"Si1–Ru(s)": [2.33, 2.37], "Si1–Si(s)": [2.42], "Si3–Ru(s)": [2.41, 2.55], "H4–Ru(s)": [1.73]}, "own_bonds_Å": {"Si1–H2": 1.5, "Si3–H4": 1.73, "Si3–H5": 1.5, "Si3–H6": 1.5}, "bader_charge_e": 0.52, "bader_charges_e": {"Si1": 1.0, "H2": -0.61, "Si3": 1.86, "H4": -0.43, "H5": -0.65, "H6": -0.64}, "work_function_eV": {"clean": 5.14, "with_it": 4.85}, "d_band_centre_of_the_bonded_atoms_when_clean_eV": -1.33, "largest_move_of_a_slab_atom_Å": 0.24, "wavenumbers_cm-1": "106 161 185 256 309 360 368 421 521 543 638 669 939 1091 1581 2101 2108 2110", "poses_and_their_eV_above_it_on_the_structures_mesh": [["Si to 2 Ru and 1 Si; Si to 2 Ru; H to 1 Ru", 0.0], ["Si to 2 Ru and 1 Si (×2); H to 1 Ru (×3)", 0.3], ["Si to 2 Ru and 1 Si; H to 1 Ru (×2); Si to 2 Ru", 0.37]], "structure_Å": "Si1 0.00 0.00 1.68; H2 -0.27 0.24 3.13; Si3 2.12 2.09 2.03; H4 3.10 3.47 1.71; H5 1.10 2.79 2.88; H6 3.09 1.45 2.98; Si(s) -1.40 1.05 0.00; Ru(s) -0.30 -1.46 -0.11; Ru(s) 1.47 0.89 0.04; Ru(s) 2.97 3.37 0.00"}, "notes_on_the_results": {"doubts": ["It is 0.37 eV higher in rev-vdW-DF2 in the lowest pose found with no bond past the usual limit."]}, "run_times": ["a search for a fragment's poses with the learned potential PET-MAD (70 atoms): 217 s on 16 vCPUs (AMD EPYC).", "relaxations with a learned potential, and not DFT (70 atoms): 11 s on one shared H100.", "rev-vdW-DF2 relaxation of a slab, 5 runs (64 to 70 atoms): 22 to 72 s each on 16 vCPUs (AMD EPYC, Intel Xeon).", "rev-vdW-DF2 single point on a slab, with a search for lower electronic states, 3 runs (64 to 70 atoms): 13 to 216 s each on 16 vCPUs (AMD EPYC, Intel Xeon).", "r²SCAN+rVV10 single point on a slab, with a search for lower electronic states, 2 runs (64 to 70 atoms): 57 to 237 s each on 16 vCPUs (AMD EPYC, Intel Xeon).", "optB88-vdW single point on a slab, with a search for lower electronic states, 2 runs (64 to 70 atoms): 25 to 82 s each on 16 vCPUs (AMD EPYC, Intel Xeon).", "RPBE single point on a slab, with a search for lower electronic states, 2 runs (64 to 70 atoms): 15 to 39 s each on 16 vCPUs (AMD EPYC).", "rev-vdW-DF2 force constants of an adsorbate by finite differences in the DFT code (70 atoms): 216 s on 16 vCPUs (AMD EPYC)."]}